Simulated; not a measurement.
{"formula": "Bi12O16F5", "space_group": "P-1", "property": "relaxed structure and formation energy", "method": {"name": "r²SCAN", "program": "dft", "known_error": "On oxides and halides in our tests, it missed measured formation enthalpies by 0.07 eV per atom and volumes by 1% on average. Its competing phases and elements may have used any of our builds. Put on one zero, their energies agreed within 0.13 meV per atom in nine of ten, but about one magnetic run in fifty ended in another state."}, "notes": ["The values with spin–orbit coupling rest on a further run, with no atom moved and the spins started along c. All the others leave it out. In our tests on four compounds of Pb, formation energies lay 0.12 eV per atom below measured enthalpies on average without the coupling, and 0.03 below with it.", "The hull is built from a list of measured and predicted phases of these elements, in the same method. Most of those were relaxed by a learned potential and then loosely by DFT, which in a few left the potential's cell as it was.", "Without spin–orbit coupling, which lowers free atoms of Tl, Pb, Bi and Po, the cohesive energy is too high.", "A label such as Bi1 counts that element's sites, in the structure's order.", "The formation energy is relative to rhombohedral Bi, O₂ molecules and F₂ molecules.", "r²SCAN can choose the wrong magnetic order, or give one to a crystal that really has none."], "caution": "Some of these results are doubtful; see the notes after them.", "structure": {"cell": {"a": 7.685, "b": 10.444, "c": 13.393, "alpha": 79.19, "beta": 84.46, "gamma": 85.98}, "sites": [["Bi", "2i", 0.0307, 0.4332, 0.8697], ["Bi", "2i", 0.0773, 0.2597, 0.6372], ["Bi", "2i", 0.1219, 0.052, 0.3802], ["Bi", "2i", 0.1832, 0.8996, 0.1383], ["Bi", "2i", 0.2157, 0.4367, 0.3913], ["Bi", "2i", 0.2425, 0.737, 0.8854], ["Bi", "2i", 0.2594, 0.2737, 0.1103], ["Bi", "2i", 0.2927, 0.5721, 0.6332], ["Bi", "2i", 0.319, 0.1037, 0.862], ["Bi", "2i", 0.3711, 0.9468, 0.6176], ["Bi", "2i", 0.4211, 0.7491, 0.3704], ["Bi", "2i", 0.4593, 0.59, 0.1188], ["O", "2i", 0.0083, 0.635, 0.9359], ["O", "2i", 0.0491, 0.2057, 0.8083], ["O", "2i", 0.0771, 0.4492, 0.6951], ["O", "2i", 0.0962, 0.0637, 0.5527], ["O", "2i", 0.1358, 0.6167, 0.4451], ["O", "2i", 0.1743, 0.8672, 0.3133], ["O", "2i", 0.2237, 0.4599, 0.1647], ["O", "2i", 0.2305, 0.7265, 0.0632], ["O", "2i", 0.2672, 0.5788, 0.7968], ["O", "2i", 0.2895, 0.2679, 0.9481], ["O", "2i", 0.3007, 0.3784, 0.5429], ["O", "2i", 0.327, 0.1411, 0.6841], ["O", "2i", 0.3845, 0.9589, 0.4465], ["O", "2i", 0.4423, 0.5403, 0.328], ["O", "2i", 0.451, 0.7879, 0.2], ["O", "2i", 0.4866, 0.6275, 0.9407], ["F", "1a", 0, 0, 0], ["F", "1d", 0.5, 0, 0], ["F", "2i", 0.0178, 0.9176, 0.7871], ["F", "2i", 0.1233, 0.7771, 0.6182], ["F", "2i", 0.4574, 0.2519, 0.3735], ["F", "2i", 0.4778, 0.0776, 0.2163]], "relaxed_in": "r²SCAN", "before_relaxation": {"source": "a calculated one from the Materials Project", "space_group": "C2", "cell": {"a": 27.432, "b": 3.808, "c": 10.441, "beta": 100.95}, "sites": [["Bi", "4c", 0.0549, 0, 0.7346], ["Bi", "4c", 0.0641, 0.501, 0.4256], ["Bi", "4c", 0.0691, 0.9923, 0.1065], ["Bi", "4c", 0.1828, 0.0068, 0.5653], ["Bi", "4c", 0.1835, 0.4997, 0.2511], ["Bi", "4c", 0.193, 0.9732, 0.9393], ["O", "4c", 0.0279, 0.51, 0.6259], ["O", "4c", 0.034, 0.9982, 0.2822], ["O", "4c", 0.0964, 0.0023, 0.5696], ["O", "4c", 0.0984, 0.495, 0.2095], ["O", "4c", 0.1542, 0.9982, 0.1183], ["O", "4c", 0.155, 0.5066, 0.4599], ["O", "4c", 0.2147, 0.0028, 0.3794], ["O", "4c", 0.2233, 0.5008, 0.0514], ["F", "2a", 0, 0.501, 0], ["F", "4c", 0.1091, 0.549, 0.8692], ["F", "4c", 0.2018, 0.5413, 0.7684]]}}, "values": {"formation_energy_eV_per_atom": -1.526, "energy_above_hull_meV_per_atom": 44, "cohesive_energy_eV_per_atom": 3.87, "band_gap_eV": 0.43, "gap_is_direct": false, "least_direct_gap_eV": 0.75, "density_g_per_cm3": 9.05, "volume_Å3_per_atom": 15.9, "magnetic_order": "ferromagnetic", "kind_of_order_is_decided_in_this_method": false, "net_moment_μB_per_formula_unit": 1.0, "formation_energy_with_spin_orbit_eV_per_atom": -1.355, "band_gap_with_spin_orbit_eV": 0.43, "dimensions_of_bonding": 3, "is_polar": false, "nearest_neighbours_Å": {"Bi–O": 2.13, "Bi–F": 2.37}, "neighbours": {"Bi1 and Bi12": "8 O at 2.23 to 2.83 Å [BiO₈ cube]", "Bi2": "7 O at 2.25 to 2.51 Å", "Bi3, Bi4 and Bi9": "4 O at 2.15 to 2.43 Å and 2 F at 2.46 to 2.67 Å [more F from 3.04 Å]", "Bi5": "5 O (3 at 2.13 to 2.17 and 2 at 2.73 to 2.99 Å) and 1 F at 2.61 Å [BiO₃ trigonal pyramid; 1 more O at 3.32 Å]", "Bi6": "4 O at 2.14 to 2.36 Å and 2 F at 2.71 and 3.04 Å", "Bi7": "4 O at 2.17 to 2.30 Å and 1 F at 2.81 Å [1 more F at 3.07 Å]", "Bi8": "5 O at 2.17 to 2.84 Å and 2 F at 2.41 and 2.73 Å", "Bi10": "4 O at 2.21 to 2.51 Å and 3 F (1 at 2.37, 1 at 2.57 and 1 at 2.69 Å)", "Bi11": "7 O at 2.23 to 2.68 Å", "O1, O2 and O4": "4 Bi at 2.14 to 2.65 Å", "O3, O8 and O14": "4 Bi (3 at 2.13 to 2.36 and 1 at 2.68 to 2.74 Å)", "O5": "4 Bi (2 at 2.17 to 2.25 and 2 at 2.68 to 2.84 Å, the nearest two 116° apart)", "O6, O12 and O15": "4 Bi at 2.18 to 2.50 Å", "O7": "4 Bi (3 at 2.19 to 2.31 and 1 at 2.99 Å)", "O9": "4 Bi (2 at 2.19 to 2.20, 1 at 2.46 and 1 at 2.83 Å, the nearest two 134° apart)", "O10": "4 Bi (2 at 2.17 to 2.23 and 2 at 2.51 to 2.70 Å, the nearest two 133° apart)", "O11": "4 Bi at 2.16 to 2.68 Å", "O13 and O16": "4 Bi at 2.21 to 2.57 Å", "F1 and F2": "2 Bi at 2.46 to 2.47 Å (180° apart)", "F3": "3 Bi (1 at 2.54, 1 at 2.65 and 1 at 2.71 Å)", "F4": "3 Bi (1 at 2.41, 1 at 2.50 and 1 at 2.69 Å)", "F5": "3 Bi (1 at 2.37, 1 at 2.61 and 1 at 2.73 Å)", "F6": "4 Bi at 2.57 to 3.04 Å"}, "shortest_distances_of_other_pairs_Å": {"Bi–Bi": 3.57}, "lowest_mixture_of_other_formulas": [{"formula": "BiOF", "space_group": "Pbcm", "share_of_atoms": 0.455, "formation_energy_eV_per_atom": -1.946, "structure_is_by_analogy": true}, {"formula": "Bi2O3", "space_group": "P2_1/c", "share_of_atoms": 0.379, "formation_energy_eV_per_atom": -1.284, "structure_is_from": "the Materials Project"}, {"formula": "Bi4O7", "space_group": "P-1", "share_of_atoms": 0.167, "formation_energy_eV_per_atom": -1.197, "structure_is_from": "the Materials Project"}], "energy_above_that_mixture_meV_per_atom": 44}, "notes_on_the_results": {"notes": ["DFT reaches this structure both by itself and after a learned potential has taken the relaxation's first steps. No distortion of lower symmetry was looked for, except any that an order of spins or orbitals brings, so the crystal may be unstable against one.", "The crystal's relaxation began in space group C2 with 33 atoms in the primitive cell, and didn't keep that symmetry.", "Through its 4 to 8 O and 0 to 3 F, each Bi shares edges with 5 to 12 Bi, and corners with 0 to 7 Bi.", "The BiOF in the mixture lies 2 meV per atom below a measured form, which is in space group P4/nmm (COD 1008842).", "Another structure of this formula, one from the Materials Project in space group C2/m, lies 13 meV per atom above the crystal.", "The magnetic order is undecided, since the lowest states are too close to rank with confidence.", "The gap depends on the order: in r²SCAN and on the same k-points, another state, with opposed spins and no net moment, has a gap that is 0.06 eV wider.", "The band gap runs from the top of the valence bands at Γ in the majority spin to the bottom of the conduction bands at the zone-boundary point k = (0.5, 0, 0) in the other. The least direct gap within one spin lies at the zone-boundary point k = (0.5, 0, 0). Here k is in the reciprocal axes of the conventional cell.", "Spin–orbit coupling changes the gap by at most a third, and on average narrows the direct gaps by under a third of the least one, so the bands are taken not to be inverted by it. Its band edges weren't searched for again with spin–orbit coupling, so its gap with that may be too wide.", "In r²SCAN, a gap as narrow as this crystal's is often half the real one, or less."]}, "run_times": {"relaxation_and_ground_state": ["The learned potential PET-MAD, first guess at the structure, which DFT may not use (33 atoms): 15 s on 4 vCPUs (Intel Xeon).", "r²SCAN single point, 31 runs: from 14 s (33 atoms, 40 k-points, spin-polarised, light settings) to 21 min (132 atoms, 36 k-points, spin-polarised, light settings) on 16 vCPUs, summing to 77 min.", "r²SCAN relaxation, 14 runs: from 81 s (33 atoms, 225 k-points, spin-polarised, 2 steps) to 40 min (132 atoms, 12 k-points, spin-polarised, 21 steps) on 16 vCPUs, summing to 2.0 h.", "r²SCAN relaxation, 2 runs (132 atoms, 60 k-points, spin-polarised, 2 steps): 11 to 13 min each on 32 vCPUs (Intel Xeon).", "r²SCAN single point with band energies, 3 runs (66 atoms, spin-polarised): from 2.5 min (18 k-points, bands at 18 k-points) to 4.8 min (48 k-points, bands at 111 k-points) on 16 vCPUs, summing to 12 min.", "r²SCAN+SOC single point with band energies (66 atoms, 18 k-points, bands at 18 k-points): 13 min on 16 vCPUs (Intel Xeon).", "Together these used 72 vCPU-hours."]}}